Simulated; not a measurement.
{"material": "amorphous SiO₂/largely crystalline HfO₂ with an oxide layer of Hg", "family": "dipole layers between amorphous silica and largely crystalline hafnia", "design": {"dopant": "Hg", "codopant": null, "share": 50}, "added_cations_1e14_per_cm2": {"Hg": 7.26}, "method": "Learned potentials made this structure. NEP89 quenched the two films, and PET-MAD relaxed them, and then, with every mass set to 25 u, melted the middle of the stack at 5000 K, held it at 3200 K for 4.5 ps, cooled it to 1400 K in 9 ps and then to 100 K, and relaxed it. r²SCAN at 500 eV (PAW, Γ point, dipole correction) then relaxed it for up to 12 steps, towards 0.12 eV/Å. Atoms tagged 0 stayed where the potentials put them, and those tagged 2 moved as one body. The undoped stacks' and crystalline oxides' values were calculated beforehand in the DFT code, with the same PAW files. A threshold shift is the vacuum step of a blank, which is the same stack with a layer of HfO₂, less this stack's.", "check_against_measurements": "This method missed its check: for six elements, differences between mean shifts were 0.32 V off, where 0.25 was allowed and predicting no change gives 0.44. That supports a large change's direction, and not its size. The other quantities are unchecked. No measured shift was compared for Hg.", "limits": "There is no silicon channel, gate metal or fixed charge, and the layer was put at the interface by hand. The potentials have no explicit long-range electrostatics. PET-MAD's energies favour large dipoles more than r²SCAN's do, so it probably exaggerates differences between layers. The slab's free faces can set its gap. The melt's height is fixed by an assumed volume for each oxide, which the added thickness mostly repeats.", "note": "This is one small glass. Its step scatters from glass to glass by 0.6 to 1.2 V, depending on the layer, so only the mean of many is a prediction. A state's shares are as the DFT code divides it among the atoms, and another division would give other shares.", "zero_of_the_shifts": "The blank only adds HfO₂ to HfO₂, which should shift nothing, yet its vacuum step lies 0.26 ± 0.05 V from that of the stack with no layer, for an unknown cause. So the zero of these shifts is unsure by about that much, and those from the blank were mostly more negative than the measured ones.", "left_out_of_the_mean_because": "the gap was under 0.2 eV", "r2SCAN": {"vacuum_step_hafnia_less_silica_eV": -1.165, "slab_gap_eV": 0.032, "highest_filled_state_shares": {"Si": 0.0, "O": 0.79, "Hf": 0.02, "Hg": 0.19}, "lowest_empty_state_shares": {"Si": 0.01, "O": 0.73, "Hf": 0.01, "Hg": 0.25}, "threshold_shift_V": -0.314, "largest_force_left_eV_per_angstrom": 0.381, "dopants": {"Hg": {"effective_coordination_number": 2.65, "oxygen_bond_angstrom": 2.139, "share_of_its_oxygens_on_Si": 0.32, "share_of_its_oxygens_on_Hf": 0.68}}, "Si_O_Si_bridges": 44, "oxygens_on_one_Si": 8, "O_O_bonds": 0}, "structure_from_the_learned_potentials": {"cell_angstrom": [10.5, 10.5, 29.0], "elements": "Si O Si O O O O O O Si O O Si O O O Si O O O Si O O O Si O O O O O Si O Si Si Si Si Si Si O O O O O Si Si O O O Si O O Si O Si Si O O Si O Si O O O O Si O O O O O Si O O Hf O O O O O O O O Hf Hf O Hf O O Hf O O O O O O O O O Hf Hf Hf Hf Hf Hf Hf O Hf O O O O O Hf Hf Hf Hf O O O Hf O O O Hf O O O Hf O O O O O Hf Hf O O O O Hf O Hf O O Hg O O Hg Hg O Hg Hg O Hg Hg Hg O O O O", "tags": "0010100110000100011111110000010100001110001101101101011001100100011011102112212211121121212121122212121112211112112122112222112222121221121212211111111111111111", "positions_angstrom": [[4.132, 8.754, 5.883], [2.688, 8.373, 5.181], [10.405, 7.74, 13.247], [7.721, 10.191, 6.244], [9.268, 7.983, 12.073], [3.812, 10.216, 6.491], [1.936, 1.716, 6.001], [3.763, 3.241, 9.966], [3.832, 9.268, 12.212], [5.612, 3.394, 6.595], [0.353, 2.418, 8.091], [10.269, 0.332, 6.597], [8.254, 7.881, 8.418], [9.598, 2.829, 10.256], [8.756, 3.938, 7.853], [3.432, 5.638, 8.301], [9.342, 2.672, 8.685], [1.564, 1.791, 10.402], [3.178, 6.798, 12.427], [6.245, 2.568, 10.668], [3.853, 7.86, 11.442], [5.588, 5.049, 10.394], [8.108, 1.82, 12.287], [1.522, 6.164, 9.962], [0.407, 1.832, 6.553], [3.043, 1.366, 8.271], [9.001, 9.326, 8.401], [4.945, 4.82, 6.172], [0.233, 7.231, 5.503], [0.619, 6.337, 12.689], [9.237, 6.753, 5.941], [3.299, 7.931, 9.89], [8.638, 3.799, 6.227], [2.546, 6.866, 8.926], [3.883, 5.871, 6.746], [1.753, 7.31, 6.028], [0.683, 5.627, 11.225], [6.521, 2.015, 12.187], [3.906, 0.728, 10.608], [9.83, 2.774, 5.726], [2.514, 5.866, 5.851], [5.71, 3.415, 8.199], [0.135, 1.851, 12.54], [0.445, 2.633, 11.163], [7.04, 8.724, 6.025], [5.299, 5.56, 13.113], [9.215, 3.252, 14.276], [8.46, 1.379, 8.207], [5.343, 3.58, 9.788], [1.015, 8.874, 13.266], [4.424, 7.41, 6.771], [8.605, 6.815, 11.189], [5.634, 8.903, 5.221], [5.897, 5.988, 11.683], [9.25, 1.859, 13.41], [9.16, 6.843, 7.564], [8.917, 5.226, 5.513], [3.048, 1.8, 9.805], [7.897, 7.439, 9.886], [3.354, 1.25, 6.702], [6.888, 8.104, 7.547], [9.666, 5.722, 10.667], [7.098, 3.296, 5.93], [4.581, 2.198, 6.191], [8.854, 0.055, 7.357], [3.395, 1.05, 13.299], [5.815, 0.557, 12.334], [1.863, 7.658, 7.648], [7.49, 5.981, 11.995], [5.432, 7.472, 11.273], [4.228, 0.304, 12.13], [8.114, 7.74, 5.278], [9.119, 1.469, 23.765], [3.858, 6.274, 14.323], [7.718, 4.853, 20.172], [6.31, 1.467, 23.815], [9.12, 4.972, 23.762], [5.418, 6.988, 18.046], [1.38, 3.218, 22.003], [3.875, 8.468, 23.766], [5.197, 4.55, 19.191], [0.239, 5.619, 16.656], [9.605, 7.295, 16.62], [10.414, 10.216, 23.391], [6.864, 3.301, 17.493], [3.613, 3.271, 19.653], [3.87, 1.474, 23.76], [2.74, 5.118, 20.17], [7.747, 1.469, 22.292], [7.825, 1.445, 20.173], [3.911, 6.717, 21.806], [3.12, 10.056, 18.053], [9.126, 8.47, 23.765], [0.563, 8.688, 16.63], [8.453, 9.295, 17.773], [3.867, 4.972, 23.766], [6.309, 4.967, 23.816], [3.905, 3.225, 21.806], [6.744, 8.428, 18.625], [5.164, 6.718, 23.391], [9.068, 10.368, 19.437], [2.499, 4.969, 22.29], [6.297, 5.358, 17.171], [1.594, 8.694, 18.333], [4.038, 6.833, 19.64], [6.63, 3.219, 22.002], [10.417, 6.718, 23.387], [4.941, 5.268, 15.816], [8.013, 6.667, 18.085], [2.494, 4.752, 14.651], [2.765, 1.438, 20.15], [9.156, 3.217, 21.808], [1.326, 5.271, 18.32], [6.841, 3.095, 19.486], [7.747, 4.969, 22.291], [4.314, 10.362, 19.631], [9.159, 10.217, 21.807], [1.06, 4.969, 23.813], [0.083, 7.237, 18.699], [9.142, 6.314, 19.754], [1.06, 1.467, 23.819], [6.316, 8.47, 23.817], [6.633, 10.217, 21.999], [5.159, 3.219, 23.389], [7.749, 5.787, 15.845], [1.602, 1.519, 15.695], [6.635, 6.72, 22.005], [5.167, 10.217, 23.39], [1.383, 10.219, 22.003], [3.91, 10.215, 21.808], [8.084, 8.454, 20.181], [9.16, 6.72, 21.805], [5.89, 10.19, 18.332], [2.502, 8.47, 22.292], [2.496, 1.469, 22.292], [10.404, 4.83, 19.572], [2.662, 6.827, 18.134], [1.386, 6.72, 21.997], [9.667, 7.414, 14.638], [10.41, 3.217, 23.392], [3.97, 8.036, 15.12], [7.752, 8.469, 22.293], [1.067, 8.467, 23.814], [2.734, 8.403, 20.166], [7.099, 4.47, 14.361], [5.257, 8.485, 20.074], [1.057, 4.084, 11.537], [1.341, 10.34, 14.592], [4.659, 9.881, 15.632], [5.173, 1.91, 19.536], [1.427, 1.393, 17.884], [9.228, 0.994, 16.303], [2.367, 3.54, 18.089], [0.423, 4.328, 14.697], [5.836, 1.534, 16.49], [3.18, 2.907, 14.052], [0.459, 9.976, 19.366], [5.995, 2.949, 13.387], [9.088, 0.566, 14.363], [9.545, 1.471, 18.199]]}, "structure_after_r2SCAN": {"cell_angstrom": [10.5, 10.5, 29.0], "elements": "Si O Si O O O O O O Si O O Si O O O Si O O O Si O O O Si O O O O O Si O Si Si Si Si Si Si O O O O O Si Si O O O Si O O Si O Si Si O O Si O Si O O O O Si O O O O O Si O O Hf O O O O O O O O Hf Hf O Hf O O Hf O O O O O O O O O Hf Hf Hf Hf Hf Hf Hf O Hf O O O O O Hf Hf Hf Hf O O O Hf O O O Hf O O O Hf O O O O O Hf Hf O O O O Hf O Hf O O Hg O O Hg Hg O Hg Hg O Hg Hg Hg O O O O", "tags": "0010100110000100011111110000010100001110001101101101011001100100011011102112212211121121212121122212121112211112112122112222112222121221121212211111111111111111", "positions_angstrom": [[4.132, 8.754, 5.883], [2.688, 8.373, 5.181], [10.376, 7.674, 13.228], [7.721, 10.191, 6.244], [9.213, 7.917, 12.098], [3.812, 10.216, 6.491], [1.936, 1.716, 6.001], [3.794, 3.1, 10.059], [3.778, 9.058, 12.292], [5.612, 3.394, 6.595], [0.353, 2.418, 8.091], [10.269, 0.332, 6.597], [8.254, 7.881, 8.418], [9.572, 2.839, 10.265], [8.756, 3.938, 7.853], [3.432, 5.638, 8.301], [9.342, 2.672, 8.685], [1.518, 1.752, 10.39], [3.24, 6.537, 12.414], [6.263, 2.31, 10.497], [3.878, 7.684, 11.472], [5.67, 4.876, 10.402], [8.086, 1.436, 12.09], [1.525, 6.165, 9.967], [0.407, 1.832, 6.553], [3.043, 1.366, 8.271], [9.001, 9.326, 8.401], [4.945, 4.82, 6.172], [0.233, 7.231, 5.503], [0.6, 6.282, 12.689], [9.237, 6.753, 5.941], [3.344, 7.858, 9.932], [8.638, 3.799, 6.227], [2.546, 6.866, 8.926], [3.883, 5.871, 6.746], [1.753, 7.31, 6.028], [0.686, 5.598, 11.208], [6.508, 1.687, 11.972], [3.736, 0.521, 10.615], [9.83, 2.774, 5.726], [2.514, 5.866, 5.851], [5.71, 3.415, 8.199], [0.107, 1.841, 12.534], [0.429, 2.628, 11.142], [7.04, 8.724, 6.025], [5.377, 5.273, 13.078], [8.967, 3.345, 13.771], [8.46, 1.379, 8.207], [5.354, 3.437, 9.769], [0.961, 8.832, 13.198], [4.424, 7.41, 6.771], [8.597, 6.762, 11.162], [5.634, 8.903, 5.221], [5.959, 5.82, 11.669], [9.146, 1.771, 13.243], [9.16, 6.843, 7.564], [8.917, 5.226, 5.513], [3.012, 1.702, 9.821], [7.884, 7.417, 9.884], [3.354, 1.25, 6.702], [6.888, 8.104, 7.547], [9.683, 5.708, 10.624], [7.098, 3.296, 5.93], [4.581, 2.198, 6.191], [8.854, 0.055, 7.357], [3.375, 0.861, 13.323], [5.74, 0.286, 12.187], [1.863, 7.658, 7.648], [7.54, 5.867, 11.985], [5.456, 7.308, 11.335], [4.128, 0.102, 12.117], [8.114, 7.74, 5.278], [9.375, 1.118, 23.613], [3.87, 5.912, 14.262], [7.95, 4.538, 19.987], [6.566, 1.115, 23.664], [9.376, 4.62, 23.611], [5.679, 6.64, 17.879], [1.636, 2.866, 21.852], [4.131, 8.116, 23.614], [5.438, 4.242, 19.014], [0.466, 5.495, 16.527], [9.925, 7.376, 16.64], [10.67, 9.865, 23.24], [7.144, 2.92, 17.431], [3.864, 2.955, 19.506], [4.126, 1.123, 23.609], [2.973, 4.784, 20.006], [8.003, 1.117, 22.14], [8.083, 1.071, 20.022], [4.167, 6.366, 21.655], [3.466, 9.731, 17.958], [9.382, 8.118, 23.614], [1.003, 8.539, 16.544], [8.805, 8.935, 17.603], [4.123, 4.62, 23.615], [6.565, 4.616, 23.665], [4.161, 2.873, 21.654], [7.002, 8.087, 18.456], [5.42, 6.367, 23.24], [9.355, 10.005, 19.397], [2.755, 4.618, 22.138], [6.565, 4.966, 17.174], [1.948, 8.392, 18.308], [4.323, 6.468, 19.51], [6.886, 2.867, 21.851], [10.673, 6.367, 23.236], [5.259, 4.785, 15.661], [8.27, 6.303, 17.835], [2.41, 4.537, 14.569], [2.999, 1.109, 19.951], [9.412, 2.866, 21.657], [1.612, 4.964, 18.161], [7.12, 2.721, 19.414], [8.003, 4.617, 22.14], [4.657, 10.048, 19.529], [9.415, 9.865, 21.656], [1.316, 4.617, 23.662], [0.354, 6.985, 18.6], [9.391, 5.961, 19.59], [1.316, 1.116, 23.668], [6.572, 8.118, 23.666], [6.889, 9.866, 21.848], [5.415, 2.867, 23.238], [7.858, 5.157, 15.599], [1.507, 1.377, 15.732], [6.891, 6.368, 21.854], [5.423, 9.865, 23.238], [1.639, 9.867, 21.852], [4.166, 9.864, 21.657], [8.357, 8.102, 19.993], [9.416, 6.368, 21.654], [6.271, 9.896, 18.247], [2.758, 8.118, 22.14], [2.752, 1.117, 22.141], [10.652, 4.506, 19.36], [2.948, 6.509, 18.004], [1.642, 6.369, 21.846], [9.698, 7.374, 14.666], [10.666, 2.866, 23.24], [4.059, 7.619, 15.104], [8.008, 8.117, 22.141], [1.323, 8.115, 23.663], [3.037, 8.049, 20.045], [6.949, 4.007, 14.261], [5.554, 8.13, 19.903], [1.067, 4.058, 11.515], [1.304, 10.242, 14.555], [4.748, 9.506, 15.506], [5.43, 1.582, 19.448], [1.726, 1.072, 17.892], [9.384, 0.971, 16.316], [2.654, 3.267, 17.911], [-0.038, 4.425, 14.85], [6.018, 1.14, 16.367], [2.961, 2.707, 13.98], [0.738, 9.638, 19.294], [5.948, 2.633, 13.168], [8.953, 0.681, 14.394], [9.883, 1.161, 18.21]]}, "run_times": ["melt and quench of 2 cells with the learned potential PET-MAD, 64 runs (160 atoms): 2,447 to 7,797 s each on 4 vCPUs (AMD EPYC, Intel Xeon).", "r²SCAN relaxation, 121 runs (160 atoms): 114 to 1,939 s each on 16 vCPUs (AMD EPYC, Intel Xeon).", "HSE06 single point, 3 runs (160 atoms): 553 to 1,151 s each on 16 vCPUs (AMD EPYC, Intel Xeon)."]}